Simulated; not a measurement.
{"fragment": "H", "formula": "H", "covered_by": "CO*, 6 in the cell, or 5.8 a nm²", "face": "Ir(111)", "about": "Part of a network of reactions for the thermal atomic layer deposition of Ir on itself. The slab was cut from the crystal at rev-vdW-DF2's lattice (a = 3.859 Å), and is 11.1 Å thick, with its lowest 67% of atoms held. In rev-vdW-DF2's tests of this slab with Cl, CO and an adatom, a finer k-mesh than the energies' moved an energy of adsorption by up to 0.02 eV (1.0%), a wider cell (where the site was the same) by 0.05 eV (2.3%), and more held layers by 0.06 eV (2.9%), where the percentages are of those energies' mean size.", "method": "Plane-wave PAW DFT in our DFT code. rev-vdW-DF2 made the structures and vibrations, from starts that learned potentials proposed, and r²SCAN+rVV10, optB88-vdW and RPBE are single points on those structures. optB88-vdW is close kin to rev-vdW-DF2, so their agreement shows little. RPBE has no dispersion, so it binds large fragments too weakly, to the slab and to each other. A star marks what is adsorbed. Energies are electronic, with no zero-point energy unless they say so. PET-MAD ran with D3 dispersion. The slab is Ir96, with its lowest 64 atoms held, in a cell of 1.03 nm² by 27.5 Å, with a dipole correction. Its k-mesh is 2×2 shifted for structures and 3×3 shifted for energies, which are extrapolated from a Gaussian smearing of 0.2 eV. Each energy had a search for lower electronic states. rev-vdW-DF2's also tested for a magnet, and the other methods have spin only where it found one. In a bond or a structure the slab's atoms are marked (s) and the layer's (l), and z is from the slab's highest atom under the layer alone. Atoms count as bonded within 1.22 times the sum of their covalent radii plus 0.1 Å, and hollows of different stacking aren't told apart. Wavenumbers are with the slab held still, so by the reduced mass the stretch of a bond to one of its atoms is too low, by up to about half where that atom is much the lighter. The layer is held still too, so the stretch of a heavy atom's bond to one of its light atoms can be several times too low. The layer's copies are spectators, and whatever the equation names is added to them. Every structure has that same count, which stay whole on the slab but are arranged anew, and its energy is taken against the layer alone, as its own search arranged it, which needn't be the lowest way. What is added can squeeze the spectators into the rest of a small cell, which can cost more than on a wide face at this coverage. Only a metal atom that is added, bare or in a complex, may bond to spectators, and not if one of its ligands is their like. Any other bond to one counts as another species, and so as another step. Whether such a layer would form, or last at a process's temperature, isn't tested here.", "the_layer_alone_in_rev-vdW-DF2": {"copies_by_their_bonds": {"C to 1 Ir": 6}}, "known_errors": ["Against 9 binding energies of H, O and small molecules on Ru, Rh and Ir, derived from measurements, the mean absolute error was 0.33 eV (29% of the mean size) in rev-vdW-DF2, 0.49 (43%) in r²SCAN+rVV10, 0.33 (29%) in optB88-vdW and 0.29 (25%) in RPBE. In rev-vdW-DF2, all of them were too strong. RPBE's error is mostly that of NH₃ and two alkanes, which it binds too weakly or not at all. In rev-vdW-DF2, 7 differences between them of over 0.2 eV (0.61 on average) were 25% off, and 100% had the right sign. So rev-vdW-DF2 missed our pass mark (0.2 eV and 25%, with differences under 50% off and 85% right in sign). Trends between faces are barely tested. No measured case had a halogen, a precursor or a large ligand, or was on Mo or a compound.", "That check is of clean faces. Among spectators only two values were checked, water's binding among O on Ru and CO's barrier to burning among O on Rh (with 0.44 of a layer, against the measured 0.5), and the mean absolute error was 0.18 eV (20% of the mean size) in rev-vdW-DF2, 0.33 (37%) in r²SCAN+rVV10, 0.18 (21%) in optB88-vdW and 0.27 (30%) in RPBE. These are too few for a pass.", "A lower arrangement may exist. A fragment that is no step's reactant has seldom had such a start.", "Of 161 random states and tops on covered faces, a search twice as long from another seed found one lower by over 0.1 eV for 29 (18%), by 1.12 eV at most, and only a higher one for 25. It found one for 1 of the 2 that had none.", "In 14 random cases with no spin in the narrower cells, VASP's r²SCAN+rVV10 gave the saddles' heights over their two ends within 0.008 eV of this program's on average (1.0% of their mean size), and 0.04 eV at worst."], "search": "The learned potential PET-MAD relaxed 56 starts, and then 32 changes to the lowest. Another learned potential relaxed the lowest again. DFT relaxed 5 of the proposed structures.", "reaction": "0.5 H2(g) → H*", "its_energy_eV": {"covered": {"rev-vdW-DF2": -0.41, "r²SCAN+rVV10": -0.53, "optB88-vdW": -0.38, "RPBE": -0.25, "range": "0.28 eV, 71% of their mean size (0.15 eV without RPBE)", "signs": "agree"}, "clean": {"rev-vdW-DF2": -0.5, "r²SCAN+rVV10": -0.62, "optB88-vdW": -0.47, "RPBE": -0.37}}, "rise_from_the_clean_face_eV": {"rev-vdW-DF2": 0.09, "r²SCAN+rVV10": 0.09, "optB88-vdW": 0.09, "RPBE": 0.13, "range": "0.04 eV, of values near zero (0.00 eV without RPBE)", "signs": "agree"}, "in_rev-vdW-DF2": {"bonded": "H to 1 Ir", "bonded_on_the_clean_face": "H to 1 Ir", "bonds_to_the_slab_Å": {"H1–Ir(s)": [1.6]}, "bader_charge_e": -0.07, "work_function_eV": {"the_layer_alone": 6.11, "with_it": 6.11}, "wavenumbers_cm-1": "451 590 2104", "to_the_nearest_spectators_Å": ["H1–C(l) 2.78", "H1–C(l) 2.89", "H1–C(l) 2.96"], "structure_Å": "H1 0.00 0.00 1.42; Ir(s) 0.01 0.06 -0.18; C(l) 2.74 0.28 1.83; C(l) -2.86 -0.09 1.83; C(l) -1.27 2.64 1.83"}, "run_times": ["a search for a fragment's layers with the learned potential PET-MAD (136 atoms): 3,047 s on 16 vCPUs (AMD EPYC).", "anneals by molecular dynamics, and relaxations with a learned potential, and not DFT (108 atoms): 97 s on one shared H100.", "relaxations with a learned potential, and not DFT, 2 runs (108 to 109 atoms): 1 to 2 s each on one shared H100.", "rev-vdW-DF2 relaxation of a slab in our DFT code, 10 runs (108 to 109 atoms): 77 to 298 s each on 16 vCPUs (AMD EPYC, Intel Xeon).", "rev-vdW-DF2 single point on a slab in our DFT code, with a search for lower electronic states, 3 runs (108 to 109 atoms): 54 to 481 s each on 16 vCPUs (AMD EPYC).", "a search for a fragment's poses with the learned potential PET-MAD (97 atoms): 74 s on 16 vCPUs (Intel Xeon).", "a search for a fragment's poses among spectators with the learned potential PET-MAD (109 atoms): 174 s on 16 vCPUs (Intel Xeon).", "r²SCAN+rVV10 single point on a slab in our DFT code, with a search for lower electronic states, 2 runs (108 to 109 atoms): 230 to 1,391 s each on 16 vCPUs (AMD EPYC, Intel Xeon).", "optB88-vdW single point on a slab in our DFT code, with a search for lower electronic states, 2 runs (108 to 109 atoms): 79 to 139 s each on 16 vCPUs (AMD EPYC).", "RPBE single point on a slab in our DFT code, with a search for lower electronic states, 2 runs (108 to 109 atoms): 45 to 61 s each on 16 vCPUs (AMD EPYC).", "rev-vdW-DF2 force constants of an adsorbate by finite differences in our DFT code (109 atoms): 181 s on 16 vCPUs (AMD EPYC)."]}